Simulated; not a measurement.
{"formula": "Sm4Si2O7S3", "space_group": "I4_1/amd", "property": "relaxed structure and formation energy", "method": {"name": "r²SCAN", "program": "our DFT code", "known_error": "On compounds of trivalent lanthanides with 4f in the core in our tests, it missed measured volumes by 1.5% and five formation enthalpies by 0.1 eV per atom on average. Its competing phases and elements may have used any of our builds. Put on one zero, their energies agreed within 0.13 meV per atom in nine of ten, but about one magnetic run in fifty ended in another state."}, "notes": ["A learned potential took the relaxation's first steps, and DFT finished it. No distortion of lower symmetry was looked for, except any that an order of spins or orbitals brings, so the crystal may be unstable against one.", "The hull is built from a list of measured and predicted phases of these elements, in the same method. Most of those were relaxed by a learned potential and then loosely by DFT, which in a few left the potential's cell as it was.", "A label such as Sm1 counts that element's sites, in the structure's order.", "Our list of phases has no other structure of this formula, so none was compared.", "Sm is calculated as trivalent, with its 4f electrons held in the core, so their moment and levels are left out. Its PAW file is pslibrary's, regenerated with an added f projector that was set by agreement with VASP.", "Holding 4f in the core leaves false steps in formation energy from one lanthanide to the next. In our tests against measurement, and relative to La₂O₃, the sesquioxides in plain r²SCAN are bound too weakly by 0.4 eV for each Pr, 0.25 for Nd and 0.1 for Sm, and too strongly by up to 0.1 for Tb to Er and 0.2 for Tm. Gd's and Lu's, with 4f in the valence, are 0.15 and 0.2 too weak on that scale. The steps are smaller in alloys. The energy above the hull mostly cancels these steps. A frozen 4f shell overstates the lanthanides' contraction. In our r²SCAN tests against measured cells, insulators' volumes were typically 2% too large with Pr or Nd and 1 to 2% too small with Dy to Tm, against 0.5% too large with Y, La or Lu. Sm's empty 4f level may really lie below the conduction band, and narrow the gap.", "The gap in r²SCAN is usually too narrow, unless a real 4f level lies inside it."], "values": {"formation_energy_eV_per_atom": -3.177, "energy_above_hull_meV_per_atom": 0, "band_gap_eV": 3.04, "gap_is_direct": true, "least_direct_gap_eV": 3.04, "density_g_per_cm3": 5.88, "volume_Å3_per_atom": 15.29, "magnetic_order_without_4f_moments": "none", "dimensions_of_bonding": 3, "is_polar": false, "nearest_neighbours_Å": {"Si–O": 1.62, "Sm–O": 2.34, "Sm–S": 2.82}, "neighbours": {"Sm1": "6 O (4 at 2.45 and 2 at 2.57 Å) and 3 S (1 at 2.88 and 2 at 2.91 Å)", "Sm2": "3 O (1 at 2.34 and 2 at 2.47 Å) and 5 S (2 at 2.82, 1 at 2.85 and 2 at 3.39 Å) [1 more O at 3.21 Å]", "Si": "4 O (2 at 1.62, 1 at 1.63 and 1 at 1.64 Å) [SiO₄ tetrahedron, angles 103 to 122°]", "O1": "2 Si at 1.63 Å (130° apart)", "O2 and O3": "1 Si at 1.62 to 1.64 Å and 3 Sm at 2.34 to 2.57 Å", "S1": "4 Sm at 2.88 Å", "S2": "4 Sm at 2.85 Å", "S3": "6 Sm (2 at 2.82, 2 at 2.91 and 2 at 3.39 Å)"}, "shortest_distances_of_other_pairs_Å": {"Si–Si": 2.95, "Sm–Si": 3.18, "Sm–Sm": 3.8}, "lowest_mixture_of_other_formulas": [{"formula": "Sm2SiO4S", "space_group": "Pbcm", "share_of_atoms": 0.75, "formation_energy_eV_per_atom": -3.335, "structure_is_by_analogy": true}, {"formula": "Sm2S3", "space_group": "Pnma", "share_of_atoms": 0.156, "formation_energy_eV_per_atom": -2.403, "structure_is_from": "the Materials Project"}, {"formula": "SiO2", "space_group": "P3_221", "share_of_atoms": 0.094, "formation_energy_eV_per_atom": -3.021, "structure_is_from": "the Materials Project"}], "energy_above_that_mixture_meV_per_atom": -17}, "measured": ["Measured at an unlisted temperature: a = 11.864 Å and c = 13.870 Å (Sieke and Schleid, Zeitschrift für anorganische und allgemeine Chemie 625, 131, 1999; COD 1521928). The relaxed volume is 0.3% larger. In the measured cell, the relaxed fractional coordinates put every atom within 0.05 Å of its measured place.", "Measured: density 5.89 g/cm³ (single crystal, calculated from the X-ray cell).", "Measured: volume 15.25 Å³/atom (diffraction)."], "structure": {"origin_choice": 2, "cell": {"a": 11.843, "c": 13.957}, "sites": [["Sm", "16g", 0.1717, 0.4217, 0.875], ["Sm", "16h", 0, 0.0129, 0.3418], ["Si", "16h", 0, 0.1253, 0.097], ["O", "8e", 0, 0.25, 0.1465], ["O", "16h", 0, 0.0208, 0.174], ["O", "32i", 0.1202, 0.1091, 0.0427], ["S", "4a", 0, 0.75, 0.125], ["S", "4b", 0, 0.25, 0.375], ["S", "16f", 0.3521, 0, 0]], "relaxed_in": "r²SCAN", "before_relaxation": {"source": "a measured one from the Crystallography Open Database", "space_group": "I4_1/amd", "origin_choice": 2, "cell": {"a": 11.864, "c": 13.87}, "sites": [["Sm", "16g", 0.1742, 0.4242, 0.875], ["Sm", "16h", 0, 0.0147, 0.3412], ["Si", "16h", 0, 0.1259, 0.0955], ["O", "8e", 0, 0.25, 0.1453], ["O", "16h", 0, 0.0202, 0.1706], ["O", "32i", 0.1199, 0.1111, 0.0405], ["S", "4a", 0, 0.75, 0.125], ["S", "4b", 0, 0.25, 0.375], ["S", "16f", 0.3523, 0, 0]]}}, "notes_on_the_results": {"notes": ["Through its 6 O and 3 S, Sm1 shares faces with 6 Sm, edges with 2 Sm and 2 Si, and corners with 3 Sm and 2 Si. Through its 3 O and 5 S, Sm2 shares faces with 6 Sm, an edge with 1 Sm, and corners with 9 Sm and 3 Si. Through its 4 O, Si shares edges with 2 Sm, and corners with 5 Sm and 1 Si (Si–O–Si 130°).", "The formation energy is relative to rhombohedral Sm, diamond Si, O₂ molecules and orthorhombic S₈.", "The relaxed crystal is itself among the listed phases, one from the Materials Project, and the Materials Project or the COD lists a sample in its space group.", "No moments survive from a start with parallel spins.", "The band gap is direct, at Γ. The valence bands are as high at a point near k = (0, 0, 0.67), to within 0.01 eV. Here k is in the reciprocal axes of the conventional cell."]}, "run_times": {"relaxation_and_ground_state": ["The learned potential PET-OMat, first guess at the structure, which DFT may not use (64 atoms): 10 s on 4 vCPUs (AMD EPYC).", "Our DFT code, r²SCAN single point (64 atoms, 16 k-points, spin-polarised): 67 s on 4 vCPUs (Intel Xeon 6975P-C).", "Our DFT code, r²SCAN single point (64 atoms, 75 k-points): 17 s on 16 vCPUs (AMD EPYC).", "Our DFT code, r²SCAN relaxation (64 atoms, 16 k-points, 6 steps): 5 s on one H100 GPU.", "Our DFT code, r²SCAN single point with band energies, 2 runs (64 atoms, 16 k-points): 14 s (bands at 8 k-points) and 46 s (bands at 33 k-points) on 16 vCPUs (AMD EPYC).", "Together these used 26 vCPU-minutes and 5 s of an H100."]}}